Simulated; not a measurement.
{"material": "PdCu₃ on Si(110)", "family": "metallic compounds on silicon and germanium", "design": {"semiconductor": "Si", "face": "(110)", "contact": "PdCu3"}, "name": "PdCu₃ on Si(110)", "semiconductor": "Si", "semiconductor_face": "(110)", "contact": "PdCu3", "contact_structure": "relaxed from COD 5910109", "contact_space_group": "Pm-3m", "spin": "none, so any magnetic order is left out", "terminating_element": null, "segregated_element": null, "method": "Periodic cells of alternating semiconductor and contact, each with two interfaces and its own orientation of the contact, which takes the strain. The learned potential PET-MAD chose each cell's endings and arrangement. Our DFT code then relaxed all but the semiconductor's middle in r²SCAN (PAW, 480 eV). A barrier joins r²SCAN's Fermi level to the bulk's HSE06 band edges through the electrostatic potential in that middle, with spin–orbit coupling in the valence edge. It and the interface energy are means of the cell's two interfaces. The interface energy is against the bulk semiconductor and the strained contact, whose strain energy is the learned potential's, at the chemical potentials given, and against the pure element for any added atoms. A relaxation has settled once its forces are under 0.12 eV/Å and the next step promises under 0.03 eV, or once they are under 0.35 eV/Å and two steps have gained under 0.03 eV.", "check_against_measurements": {"summary": "This method failed its comparison with measurements on such contacts. Against published barriers of 12 compound contacts on Si and Ge, half of them sputtered nitrides and most with one reading, it was 0.30 eV off (root mean square). The difference between two contacts was 0.36 eV off, which is worse than the 0.26 eV of predicting none, and had the right sign in only 7 of 18 pairs that differ by 0.2 eV or more. Three of the nitrides, including the worst miss, had an amorphous layer at the interface, which the calculation lacks, but it fails without them too. SiGe and interface energies are unchecked. So these values are this method's, and aren't known to be a real contact's.", "properties": {}}, "notes": ["every interface is clean and at 0 K; the search lets the outer 3 to 4 Å of each crystal mix, which for a reactive metal can take up most or all of the contact, as that may be only 11 Å thick", "the search is short and can miss the lowest arrangement, and the barriers have no image lowering or band bending", "the k-mesh is shifted to leave out the zone's centre, so states at a band's very edge aren't sampled; a negative barrier means that the Fermi level lies in the band, and its size is rough", "VASP supplied the band edges' small steps from the k-mesh to the true extrema, and the spin–orbit shift"], "caution": "Some of these results are doubtful; see the notes after them.", "electron_barrier_eV": 0.51, "hole_barrier_eV": 0.61, "hse06_band_gap_eV": 1.12, "interface_energy_J_per_m2": -0.12, "values_are": "means over the cells", "cells_without_a_result": 0, "barrier_standard_error_eV": 0.08, "barrier_standard_error_is": "from these cells' scatter", "chemical_potentials_against_the_elements_eV": {"Si": 0.0, "Pd": -0.2, "Cu": -0.07}, "cells": [{"contact_face": "(110)", "contact_strains_percent": [4.7, 4.7], "area_angstrom2": 41.8, "formula": "Cu29Pd16Si52", "electron_barrier_eV": 0.53, "hole_barrier_eV": 0.59, "interface_energy_J_per_m2": -0.42, "rough_electron_barriers_at_the_semiconductors_upper_and_lower_faces_from_the_field_in_its_middle_eV": [0.46, 0.59], "k_mesh": [4, 4, 1], "largest_force_eV_per_angstrom": 0.106, "relaxation_settled": true, "thickest_mixed_layer_angstrom": 3.7, "contact_atoms": 45, "contact_atoms_over_3.6_angstrom_from_the_semiconductors": 16, "structure_from_the_learned_potential": {"lattice_angstrom": [[3.846, 5.44, 0.0], [-3.846, 5.44, 0.0], [-1.667, 1.822, 37.833]], "species": ["Cu", "Pd", "Cu", "Pd", "Si", "Cu", "Cu", "Cu", "Cu", "Si", "Pd", "Pd", "Si", "Cu", "Pd", "Si", "Pd", "Si", "Si", "Si", "Si", "Si", "Si", "Si", "Si", "Si", "Si", "Si", "Si", "Si", "Si", "Si", "Si", "Si", "Si", "Si", "Si", "Si", "Si", "Si", "Si", "Si", "Si", "Si", "Si", "Si", "Si", "Si", "Si", "Si", "Si", "Si", "Si", "Si", "Si", "Si", "Si", "Si", "Si", "Si", "Si", "Pd", "Pd", "Pd", "Cu", "Pd", "Si", "Si", "Si", "Cu", "Cu", "Cu", "Si", "Pd", "Pd", "Cu", "Cu", "Cu", "Cu", "Cu", "Cu", "Pd", "Cu", "Pd", "Cu", "Cu", "Cu", "Cu", "Cu", "Pd", "Cu", "Pd", "Cu", "Cu", "Cu", "Cu", "Cu"], "cartesian_positions_angstrom": [[0.377, 7.787, -15.345], [-3.539, 5.112, -15.156], [0.244, 2.396, -15.165], [0.25, 5.086, -15.069], [2.221, 6.149, -14.236], [2.443, 3.552, -14.018], [-1.717, 6.425, -13.911], [-1.81, 3.637, -13.879], [0.422, 7.243, -13.014], [0.353, 3.875, -12.99], [-0.132, 1.545, -12.633], [0.209, 9.65, -11.928], [-1.567, 7.855, -11.849], [-1.152, 5.319, -11.724], [1.635, 5.448, -11.664], [-1.867, 2.8, -11.404], [0.377, 3.306, -10.528], [-0.002, 10.772, -9.81], [-1.99, 6.798, -9.651], [0.042, 5.548, -9.584], [2.024, 6.845, -9.5], [0.002, 9.526, -7.775], [0.016, 4.096, -7.707], [-1.911, 8.162, -7.705], [-1.912, 2.765, -7.61], [-1.924, 6.794, -5.775], [1.931, 6.794, -5.746], [-3.847, 5.426, -5.804], [0.007, 5.452, -5.761], [0.0, 9.519, -3.846], [0.0, 4.08, -3.846], [1.923, 2.72, -3.846], [-1.923, 2.72, -3.846], [-1.923, 6.8, -1.923], [1.923, 6.8, -1.923], [-3.846, 5.44, -1.923], [0.0, 5.44, -1.923], [0.0, 9.519, 0.0], [0.0, 4.08, 0.0], [-1.923, 8.159, 0.0], [-1.923, 2.72, 0.0], [-1.923, 6.8, 1.923], [1.923, 6.8, 1.923], [-3.846, 5.44, 1.923], [0.0, 5.44, 1.923], [0.0, 9.519, 3.846], [0.0, 4.08, 3.846], [-1.923, 8.159, 3.846], [-1.923, 2.72, 3.846], [-1.914, 6.8, 5.762], [1.907, 6.792, 5.771], [-3.847, 5.452, 5.779], [-0.009, 5.424, 5.777], [1.953, 2.743, 7.663], [-0.012, 4.002, 7.669], [-1.963, 2.715, 7.694], [-0.001, 9.558, 7.73], [-1.864, 6.778, 9.515], [1.77, 6.675, 9.506], [-0.087, 5.245, 9.641], [0.006, 0.051, 9.68], [0.06, 7.183, 11.384], [0.971, 1.787, 11.667], [-2.931, 4.362, 11.668], [2.439, 5.773, 11.653], [0.027, 4.298, 11.866], [2.508, 3.595, 12.414], [-1.532, 2.498, 12.519], [-1.379, 5.897, 12.928], [0.868, 5.967, 13.731], [-3.567, 5.77, 13.851], [0.476, 8.398, 13.893], [0.585, 2.762, 14.02], [-1.212, 4.31, 14.738], [2.333, 4.194, 14.883], [2.481, 7.137, 15.068], [-1.366, 6.958, 15.07], [0.532, 2.886, 16.394], [0.563, 5.674, 16.27], [0.551, 8.375, 16.321], [-3.303, 5.553, 16.287], [2.471, 6.94, 17.59], [-1.369, 4.255, 17.467], [-1.373, 6.972, 17.604], [2.461, 4.254, 17.475], [-3.282, 5.591, 18.807], [0.534, 2.864, 18.863], [0.532, 5.593, 18.806], [0.565, 8.326, 18.795], [2.471, 4.237, 20.002], [2.48, 6.944, 20.122], [-1.371, 4.236, 20.075], [-1.384, 6.956, 20.148], [0.555, 8.301, 21.269], [-3.295, 5.592, 21.341], [0.55, 2.891, 21.39], [0.548, 5.565, 21.329]]}, "structure_relaxed_in_r2scan": {"lattice_angstrom": [[3.846, 5.44, 0.0], [-3.846, 5.44, 0.0], [-1.632, 1.808, 37.792]], "species": ["Cu", "Pd", "Cu", "Pd", "Si", "Cu", "Cu", "Cu", "Cu", "Si", "Pd", "Pd", "Si", "Cu", "Pd", "Si", "Pd", "Si", "Si", "Si", "Si", "Si", "Si", "Si", "Si", "Si", "Si", "Si", "Si", "Si", "Si", "Si", "Si", "Si", "Si", "Si", "Si", "Si", "Si", "Si", "Si", "Si", "Si", "Si", "Si", "Si", "Si", "Si", "Si", "Si", "Si", "Si", "Si", "Si", "Si", "Si", "Si", "Si", "Si", "Si", "Si", "Pd", "Pd", "Pd", "Cu", "Pd", "Si", "Si", "Si", "Cu", "Cu", "Cu", "Si", "Pd", "Pd", "Cu", "Cu", "Cu", "Cu", "Cu", "Cu", "Pd", "Cu", "Pd", "Cu", "Cu", "Cu", "Cu", "Cu", "Pd", "Cu", "Pd", "Cu", "Cu", "Cu", "Cu", "Cu"], "cartesian_positions_angstrom": [[0.359, 7.853, -15.366], [-3.567, 5.169, -15.211], [0.243, 2.439, -15.172], [0.22, 5.12, -15.031], [2.206, 6.18, -14.27], [2.438, 3.604, -14.007], [-1.73, 6.47, -13.936], [-1.87, 3.73, -13.872], [0.401, 7.275, -13.058], [0.309, 3.785, -13.011], [-0.108, 1.451, -12.634], [0.172, 9.6, -11.845], [-1.596, 7.871, -11.846], [-1.186, 5.319, -11.73], [1.567, 5.404, -11.765], [-1.86, 2.755, -11.47], [0.318, 3.303, -10.531], [0.044, 10.783, -9.778], [-1.955, 6.811, -9.64], [0.062, 5.531, -9.574], [2.031, 6.83, -9.525], [0.026, 9.528, -7.755], [0.032, 4.081, -7.681], [-1.885, 8.166, -7.677], [-1.897, 2.749, -7.611], [-1.91, 6.796, -5.768], [1.938, 6.792, -5.744], [-3.833, 5.429, -5.795], [0.014, 5.443, -5.761], [0.0, 9.519, -3.846], [0.0, 4.08, -3.846], [1.923, 2.72, -3.846], [-1.923, 2.72, -3.846], [-1.923, 6.8, -1.923], [1.923, 6.8, -1.923], [-3.846, 5.44, -1.923], [0.0, 5.44, -1.923], [0.0, 9.519, 0.0], [0.0, 4.08, 0.0], [-1.923, 8.159, 0.0], [-1.923, 2.72, 0.0], [-1.923, 6.8, 1.923], [1.923, 6.8, 1.923], [-3.846, 5.44, 1.923], [0.0, 5.44, 1.923], [0.0, 9.519, 3.846], [0.0, 4.08, 3.846], [-1.923, 8.159, 3.846], [-1.923, 2.72, 3.846], [-1.908, 6.817, 5.773], [1.911, 6.802, 5.777], [-3.838, 5.465, 5.784], [-0.006, 5.433, 5.78], [1.972, 2.78, 7.665], [-0.007, 4.011, 7.654], [-1.958, 2.742, 7.688], [0.015, 9.594, 7.73], [-1.844, 6.814, 9.502], [1.786, 6.675, 9.462], [-0.068, 5.275, 9.618], [0.022, 0.107, 9.676], [0.051, 7.117, 11.365], [0.928, 1.71, 11.674], [-2.999, 4.292, 11.633], [2.393, 5.721, 11.652], [0.015, 4.253, 11.824], [2.471, 3.529, 12.394], [-1.557, 2.462, 12.518], [-1.405, 5.803, 12.894], [0.81, 5.964, 13.735], [-3.553, 5.746, 13.87], [0.467, 8.411, 13.886], [0.576, 2.756, 14.018], [-1.196, 4.297, 14.763], [2.311, 4.19, 14.866], [2.457, 7.115, 15.035], [-1.368, 6.938, 15.034], [0.538, 2.865, 16.388], [0.556, 5.675, 16.286], [0.546, 8.369, 16.319], [-3.304, 5.542, 16.293], [2.479, 6.937, 17.55], [-1.37, 4.255, 17.444], [-1.372, 6.961, 17.585], [2.461, 4.246, 17.435], [-3.277, 5.58, 18.792], [0.54, 2.87, 18.833], [0.536, 5.59, 18.8], [0.567, 8.318, 18.77], [2.479, 4.234, 19.962], [2.488, 6.937, 20.063], [-1.364, 4.23, 20.054], [-1.381, 6.951, 20.133], [0.557, 8.316, 21.218], [-3.283, 5.604, 21.299], [0.573, 2.892, 21.331], [0.556, 5.554, 21.289]]}}, {"contact_face": "(100)", "contact_strains_percent": [4.7, -1.3], "area_angstrom2": 83.7, "formula": "Cu78Pd33Si111", "electron_barrier_eV": 0.72, "hole_barrier_eV": 0.4, "interface_energy_J_per_m2": -0.04, "rough_electron_barriers_at_the_semiconductors_upper_and_lower_faces_from_the_field_in_its_middle_eV": [0.66, 0.77], "k_mesh": [4, 4, 1], "largest_force_eV_per_angstrom": 0.034, "relaxation_settled": true, "thickest_mixed_layer_angstrom": 2.5, "contact_atoms": 111, "contact_atoms_over_3.6_angstrom_from_the_semiconductors": 58, "structure_from_the_learned_potential": {"lattice_angstrom": [[7.693, 0.0, 0.0], [0.0, 10.879, 0.0], [3.848, -5.287, 42.942]], "species": ["Cu", "Cu", "Cu", "Cu", "Cu", "Cu", "Cu", "Cu", "Cu", "Cu", "Cu", "Cu", "Si", "Cu", "Si", "Pd", "Cu", "Si", "Si", "Cu", "Cu", "Cu", "Pd", "Pd", "Pd", "Si", "Si", "Pd", "Cu", "Pd", "Pd", "Si", "Pd", "Si", "Si", "Si", "Si", "Si", "Si", "Si", "Si", "Si", "Si", "Si", "Si", "Si", "Si", "Si", "Si", "Si", "Si", "Si", "Si", "Si", "Si", "Si", "Si", "Si", "Si", "Si", "Si", "Si", "Si", "Si", "Si", "Si", "Si", "Si", "Si", "Si", "Si", "Si", "Si", "Si", "Si", "Si", "Si", "Si", "Si", "Si", "Si", "Si", "Si", "Si", "Si", "Si", "Si", "Si", "Si", "Si", "Si", "Si", "Si", "Si", "Si", "Si", "Si", "Si", "Si", "Si", "Si", "Si", "Si", "Si", "Si", "Si", "Si", "Si", "Si", "Si", "Si", "Si", "Si", "Si", "Si", "Si", "Si", "Si", "Si", "Si", "Si", "Si", "Si", "Si", "Si", "Si", "Si", "Si", "Si", "Cu", "Si", "Pd", "Pd", "Si", "Si", "Si", "Si", "Si", "Pd", "Pd", "Cu", "Pd", "Pd", "Cu", "Pd", "Cu", "Cu", "Cu", "Si", "Si", "Cu", "Cu", "Cu", "Cu", "Cu", "Cu", "Cu", "Cu", "Cu", "Cu", "Cu", "Cu", "Pd", "Cu", "Pd", "Cu", "Pd", "Cu", "Pd", "Cu", "Pd", "Cu", "Pd", "Cu", "Cu", "Cu", "Cu", "Cu", "Cu", "Cu", "Cu", "Cu", "Cu", "Cu", "Cu", "Cu", "Pd", "Cu", "Pd", "Cu", "Pd", "Cu", "Pd", "Cu", "Pd", "Cu", "Pd", "Cu", "Cu", "Cu", "Cu", "Cu", "Cu", "Cu", "Cu", "Cu", "Cu", "Cu", "Cu", "Cu", "Pd", "Cu", "Pd", "Cu", "Pd", "Cu", "Pd", "Cu", "Pd", "Cu", "Pd", "Cu"], "cartesian_positions_angstrom": [[0.028, 2.003, -15.138], [5.694, 3.82, -15.111], [1.923, 0.338, -15.085], [-0.071, 9.294, -15.053], [-0.001, 5.647, -15.068], [3.81, 5.614, -15.058], [1.901, 7.341, -15.002], [1.985, 3.806, -15.024], [3.917, 9.307, -14.966], [5.746, 7.468, -14.987], [5.69, 0.235, -14.913], [3.876, 2.059, -14.915], [5.96, 2.151, -13.49], [-0.043, 3.763, -13.478], [5.895, 9.297, -13.347], [1.879, 9.301, -13.385], [0.049, 0.325, -13.33], [3.513, 0.226, -13.253], [3.864, 3.987, -13.268], [7.655, 7.385, -13.252], [3.801, 7.339, -13.26], [1.92, 2.062, -13.246], [5.744, 5.558, -13.198], [1.848, 5.488, -12.997], [5.545, 0.446, -11.891], [5.708, 7.444, -11.728], [1.873, 7.63, -11.707], [5.733, 3.36, -11.438], [1.89, 0.134, -11.398], [3.91, 9.2, -11.474], [7.491, 9.26, -11.445], [0.498, 4.02, -11.298], [2.782, 3.421, -11.171], [0.006, 0.182, -9.805], [3.862, 0.12, -9.772], [5.783, 1.623, -9.713], [1.979, 1.68, -9.671], [3.803, 5.084, -9.688], [5.693, 6.56, -9.583], [2.003, 6.684, -9.574], [7.728, 5.385, -9.467], [0.013, 9.565, -7.888], [3.872, 9.58, -7.828], [5.767, 8.165, -7.807], [5.76, 2.73, -7.632], [1.958, 8.205, -7.77], [1.925, 2.7, -7.57], [3.834, 4.058, -7.592], [7.701, 4.047, -7.57], [5.777, 6.856, -5.808], [5.779, 1.321, -5.759], [1.93, 6.857, -5.803], [1.917, 1.286, -5.728], [-0.01, -0.065, -5.825], [0.005, 5.487, -5.733], [3.86, -0.037, -5.802], [3.852, 5.489, -5.745], [0.0, 9.519, -3.846], [0.0, 4.08, -3.846], [3.846, 9.519, -3.846], [3.846, 4.08, -3.846], [1.923, 2.72, -3.846], [1.923, 8.159, -3.846], [5.77, 2.72, -3.846], [5.77, 8.159, -3.846], [1.923, 1.36, -1.923], [1.923, 6.8, -1.923], [5.77, 1.36, -1.923], [5.77, 6.8, -1.923], [3.846, 5.44, -1.923], [3.846, 0.0, -1.923], [0.0, 5.44, -1.923], [0.0, 0.0, -1.923], [3.846, 4.08, 0.0], [3.846, 9.519, 0.0], [0.0, 4.08, 0.0], [0.0, 9.519, 0.0], [5.77, 8.159, 0.0], [5.77, 2.72, 0.0], [1.923, 8.159, 0.0], [1.923, 2.72, 0.0], [5.77, 6.8, 1.923], [5.77, 1.36, 1.923], [1.923, 6.8, 1.923], [1.923, 1.36, 1.923], [0.0, 0.0, 1.923], [0.0, 5.44, 1.923], [3.846, 0.0, 1.923], [3.846, 5.44, 1.923], [0.0, 9.519, 3.846], [0.0, 4.08, 3.846], [3.846, 9.519, 3.846], [3.846, 4.08, 3.846], [1.923, 2.72, 3.846], [1.923, 8.159, 3.846], [5.77, 2.72, 3.846], [5.77, 8.159, 3.846], [1.92, 1.367, 5.771], [1.923, 6.79, 5.772], [5.766, 1.368, 5.772], [5.764, 6.79, 5.772], [3.842, 5.427, 5.78], [3.843, 0.004, 5.777], [-0.004, 5.435, 5.761], [-0.005, 0.002, 5.777], [-0.007, 9.482, 7.678], [3.839, 9.498, 7.687], [5.754, 8.147, 7.695], [1.917, 2.72, 7.702], [5.763, 2.722, 7.703], [1.922, 8.146, 7.696], [-0.005, 4.1, 7.696], [3.84, 4.098, 7.733], [1.917, 1.262, 9.566], [5.756, 1.262, 9.565], [-0.012, 5.53, 9.577], [7.682, 10.803, 9.615], [3.837, 5.513, 9.642], [3.836, 10.796, 9.645], [5.755, 6.883, 9.687], [1.919, 6.881, 9.687], [-0.013, 4.024, 11.338], [1.905, 2.685, 11.393], [5.76, 2.686, 11.392], [3.832, 4.029, 11.464], [-0.01, 9.606, 11.659], [3.836, 9.585, 11.696], [5.728, 8.126, 11.733], [1.943, 8.125, 11.733], [7.682, 7.622, 13.052], [7.678, 5.123, 13.383], [5.477, 6.439, 13.498], [2.191, 6.437, 13.497], [1.879, 1.966, 13.602], [5.784, 1.963, 13.601], [3.835, 0.157, 13.613], [-0.012, 0.056, 13.656], [3.834, 4.509, 13.763], [1.72, 4.034, 14.914], [5.944, 4.033, 14.914], [3.831, 2.293, 15.043], [5.708, 0.141, 15.122], [1.962, 0.144, 15.121], [7.677, 2.057, 15.153], [-0.012, 9.07, 15.259], [3.833, 9.18, 15.305], [-0.013, 6.152, 15.432], [3.833, 6.049, 15.51], [5.734, 7.673, 15.588], [1.936, 7.671, 15.586], [5.752, 2.187, 16.895], [1.911, 2.19, 16.895], [3.833, 3.976, 16.956], [-0.012, 4.0, 16.979], [3.835, 0.384, 17.011], [5.765, 5.799, 17.065], [1.902, 5.797, 17.066], [-0.012, 0.31, 17.02], [5.724, 9.423, 17.166], [1.943, 9.422, 17.164], [3.836, 7.682, 17.247], [-0.012, 7.605, 17.333], [1.915, 3.941, 18.803], [3.836, 5.749, 18.866], [1.913, 0.44, 18.828], [3.836, 2.193, 18.79], [1.928, 7.6, 18.981], [3.836, 9.494, 18.964], [5.758, 3.943, 18.797], [-0.01, 5.734, 18.925], [5.76, 0.439, 18.832], [-0.011, 2.186, 18.771], [5.746, 7.6, 18.983], [-0.011, 9.483, 18.962], [1.918, 5.73, 20.678], [3.836, 3.953, 20.658], [1.912, 2.193, 20.673], [3.835, 0.441, 20.674], [1.911, 9.493, 20.68], [3.839, 7.596, 20.708], [5.754, 5.724, 20.677], [-0.009, 3.929, 20.661], [5.757, 2.202, 20.667], [-0.009, 0.441, 20.672], [5.759, 9.489, 20.688], [-0.008, 7.602, 20.7], [1.915, 3.968, 22.501], [3.839, 5.776, 22.486], [1.914, 0.392, 22.498], [3.836, 2.191, 22.508], [1.918, 7.612, 22.457], [3.839, 9.449, 22.461], [5.761, 3.968, 22.505], [-0.008, 5.772, 22.472], [5.762, 0.412, 22.487], [-0.007, 2.19, 22.514], [5.762, 7.593, 22.463], [-0.009, 9.451, 22.465], [1.912, 5.79, 24.271], [3.848, 3.98, 24.319], [1.909, 2.196, 24.321], [3.835, 0.375, 24.289], [1.918, 9.426, 24.282], [3.835, 7.616, 24.267], [5.766, 5.776, 24.305], [-0.02, 3.991, 24.322], [5.762, 2.193, 24.337], [-0.005, 0.382, 24.293], [5.758, 9.443, 24.23], [0.004, 7.603, 24.246], [1.903, 4.015, 26.119], [3.849, 5.797, 26.06], [1.914, 0.384, 26.097], [3.84, 2.178, 26.113], [1.906, 7.574, 26.074], [3.832, 9.432, 26.069], [5.774, 3.978, 26.194], [-0.016, 5.823, 26.098], [5.762, 0.329, 26.076], [-0.013, 2.181, 26.144], [5.786, 7.659, 26.03], [0.0, 9.417, 26.031]]}, "structure_relaxed_in_r2scan": {"lattice_angstrom": [[7.693, 0.0, 0.0], [0.0, 10.879, 0.0], [3.851, -5.305, 42.913]], "species": ["Cu", "Cu", "Cu", "Cu", "Cu", "Cu", "Cu", "Cu", "Cu", "Cu", "Cu", "Cu", "Si", "Cu", "Si", "Pd", "Cu", "Si", "Si", "Cu", "Cu", "Cu", "Pd", "Pd", "Pd", "Si", "Si", "Pd", "Cu", "Pd", "Pd", "Si", "Pd", "Si", "Si", "Si", "Si", "Si", "Si", "Si", "Si", "Si", "Si", "Si", "Si", "Si", "Si", "Si", "Si", "Si", "Si", "Si", "Si", "Si", "Si", "Si", "Si", "Si", "Si", "Si", "Si", "Si", "Si", "Si", "Si", "Si", "Si", "Si", "Si", "Si", "Si", "Si", "Si", "Si", "Si", "Si", "Si", "Si", "Si", "Si", "Si", "Si", "Si", "Si", "Si", "Si", "Si", "Si", "Si", "Si", "Si", "Si", "Si", "Si", "Si", "Si", "Si", "Si", "Si", "Si", "Si", "Si", "Si", "Si", "Si", "Si", "Si", "Si", "Si", "Si", "Si", "Si", "Si", "Si", "Si", "Si", "Si", "Si", "Si", "Si", "Si", "Si", "Si", "Si", "Si", "Si", "Si", "Si", "Si", "Cu", "Si", "Pd", "Pd", "Si", "Si", "Si", "Si", "Si", "Pd", "Pd", "Cu", "Pd", "Pd", "Cu", "Pd", "Cu", "Cu", "Cu", "Si", "Si", "Cu", "Cu", "Cu", "Cu", "Cu", "Cu", "Cu", "Cu", "Cu", "Cu", "Cu", "Cu", "Pd", "Cu", "Pd", "Cu", "Pd", "Cu", "Pd", "Cu", "Pd", "Cu", "Pd", "Cu", "Cu", "Cu", "Cu", "Cu", "Cu", "Cu", "Cu", "Cu", "Cu", "Cu", "Cu", "Cu", "Pd", "Cu", "Pd", "Cu", "Pd", "Cu", "Pd", "Cu", "Pd", "Cu", "Pd", "Cu", "Cu", "Cu", "Cu", "Cu", "Cu", "Cu", "Cu", "Cu", "Cu", "Cu", "Cu", "Cu", "Pd", "Cu", "Pd", "Cu", "Pd", "Cu", "Pd", "Cu", "Pd", "Cu", "Pd", "Cu"], "cartesian_positions_angstrom": [[0.031, 2.033, -15.128], [5.707, 3.842, -15.122], [1.913, 0.338, -15.072], [-0.077, 9.298, -15.051], [-0.001, 5.656, -15.084], [3.796, 5.629, -15.066], [1.882, 7.354, -14.997], [1.961, 3.828, -15.032], [3.887, 9.315, -14.971], [5.753, 7.474, -14.987], [5.673, 0.258, -14.882], [3.861, 2.08, -14.921], [5.978, 2.179, -13.487], [-0.05, 3.809, -13.46], [5.85, 9.279, -13.363], [1.85, 9.304, -13.354], [0.043, 0.332, -13.329], [3.464, 0.23, -13.23], [3.869, 4.013, -13.285], [7.67, 7.334, -13.241], [3.786, 7.341, -13.272], [1.904, 2.082, -13.234], [5.727, 5.568, -13.195], [1.871, 5.49, -12.98], [5.52, 0.441, -11.926], [5.702, 7.457, -11.717], [1.866, 7.652, -11.67], [5.754, 3.34, -11.433], [1.866, 0.145, -11.408], [3.909, 9.186, -11.454], [7.454, 9.25, -11.459], [0.541, 4.017, -11.293], [2.828, 3.372, -11.18], [0.027, 0.166, -9.786], [3.882, 0.116, -9.76], [5.813, 1.6, -9.722], [2.003, 1.664, -9.661], [3.776, 5.074, -9.679], [5.682, 6.533, -9.57], [1.998, 6.685, -9.542], [7.728, 5.381, -9.475], [0.012, 9.554, -7.876], [3.877, 9.572, -7.817], [5.768, 8.151, -7.807], [5.752, 2.726, -7.642], [1.96, 8.203, -7.753], [1.924, 2.693, -7.562], [3.829, 4.057, -7.584], [7.697, 4.041, -7.58], [5.776, 6.85, -5.806], [5.78, 1.322, -5.762], [1.93, 6.851, -5.796], [1.916, 1.281, -5.724], [-0.012, -0.067, -5.825], [0.005, 5.483, -5.74], [3.864, -0.037, -5.802], [3.852, 5.486, -5.743], [0.0, 9.519, -3.846], [0.0, 4.08, -3.846], [3.846, 9.519, -3.846], [3.846, 4.08, -3.846], [1.923, 2.72, -3.846], [1.923, 8.159, -3.846], [5.77, 2.72, -3.846], [5.77, 8.159, -3.846], [1.923, 1.36, -1.923], [1.923, 6.8, -1.923], [5.77, 1.36, -1.923], [5.77, 6.8, -1.923], [3.846, 5.44, -1.923], [3.846, 0.0, -1.923], [0.0, 5.44, -1.923], [0.0, 0.0, -1.923], [3.846, 4.08, 0.0], [3.846, 9.519, 0.0], [0.0, 4.08, 0.0], [0.0, 9.519, 0.0], [5.77, 8.159, 0.0], [5.77, 2.72, 0.0], [1.923, 8.159, 0.0], [1.923, 2.72, 0.0], [5.77, 6.8, 1.923], [5.77, 1.36, 1.923], [1.923, 6.8, 1.923], [1.923, 1.36, 1.923], [0.0, 0.0, 1.923], [0.0, 5.44, 1.923], [3.846, 0.0, 1.923], [3.846, 5.44, 1.923], [0.0, 9.519, 3.846], [0.0, 4.08, 3.846], [3.846, 9.519, 3.846], [3.846, 4.08, 3.846], [1.923, 2.72, 3.846], [1.923, 8.159, 3.846], [5.77, 2.72, 3.846], [5.77, 8.159, 3.846], [1.92, 1.373, 5.777], [1.924, 6.787, 5.774], [5.767, 1.37, 5.776], [5.763, 6.787, 5.774], [3.843, 5.421, 5.783], [3.843, 0.006, 5.78], [-0.003, 5.432, 5.764], [-0.002, 0.003, 5.782], [-0.006, 9.478, 7.684], [3.841, 9.498, 7.69], [5.755, 8.142, 7.702], [1.916, 2.725, 7.712], [5.767, 2.723, 7.711], [1.926, 8.142, 7.702], [-0.006, 4.106, 7.704], [3.842, 4.098, 7.743], [1.913, 1.258, 9.567], [5.764, 1.258, 9.568], [-0.007, 5.54, 9.589], [7.685, 10.79, 9.625], [3.838, 5.519, 9.653], [3.838, 10.802, 9.645], [5.755, 6.895, 9.708], [1.922, 6.897, 9.709], [-0.011, 4.021, 11.342], [1.904, 2.677, 11.399], [5.769, 2.675, 11.402], [3.837, 4.016, 11.452], [-0.011, 9.616, 11.691], [3.836, 9.615, 11.709], [5.722, 8.159, 11.748], [1.95, 8.159, 11.751], [7.68, 7.549, 13.028], [7.678, 5.095, 13.397], [5.442, 6.426, 13.464], [2.223, 6.426, 13.467], [1.872, 1.949, 13.622], [5.789, 1.954, 13.628], [3.835, 0.232, 13.596], [-0.008, 0.116, 13.66], [3.831, 4.506, 13.763], [1.744, 4.035, 14.942], [5.917, 4.038, 14.947], [3.83, 2.289, 15.079], [5.709, 0.12, 15.132], [1.965, 0.124, 15.137], [7.678, 2.079, 15.197], [-0.007, 9.055, 15.256], [3.835, 9.209, 15.32], [-0.014, 6.164, 15.416], [3.835, 6.06, 15.496], [5.716, 7.691, 15.5], [1.956, 7.685, 15.509], [5.75, 2.178, 16.91], [1.917, 2.18, 16.909], [3.833, 3.992, 16.963], [-0.011, 4.002, 16.986], [3.837, 0.376, 17.023], [5.767, 5.821, 17.062], [1.899, 5.814, 17.064], [-0.012, 0.313, 17.026], [5.735, 9.415, 17.166], [1.939, 9.416, 17.167], [3.839, 7.681, 17.247], [-0.01, 7.597, 17.334], [1.917, 3.956, 18.797], [3.836, 5.751, 18.876], [1.909, 0.427, 18.831], [3.836, 2.194, 18.782], [1.929, 7.609, 18.987], [3.838, 9.492, 18.972], [5.754, 3.959, 18.79], [-0.01, 5.733, 18.929], [5.763, 0.426, 18.834], [-0.01, 2.187, 18.766], [5.746, 7.607, 18.989], [-0.01, 9.48, 18.968], [1.92, 5.735, 20.678], [3.835, 3.949, 20.657], [1.916, 2.19, 20.66], [3.833, 0.441, 20.677], [1.916, 9.496, 20.691], [3.84, 7.591, 20.717], [5.753, 5.729, 20.679], [-0.01, 3.928, 20.655], [5.757, 2.202, 20.65], [-0.007, 0.437, 20.675], [5.76, 9.489, 20.694], [-0.009, 7.595, 20.706], [1.911, 3.966, 22.488], [3.838, 5.77, 22.482], [1.911, 0.397, 22.502], [3.834, 2.192, 22.502], [1.917, 7.61, 22.452], [3.838, 9.449, 22.46], [5.759, 3.967, 22.494], [-0.01, 5.766, 22.46], [5.761, 0.412, 22.475], [-0.009, 2.19, 22.504], [5.761, 7.594, 22.455], [-0.009, 9.452, 22.46], [1.915, 5.784, 24.256], [3.845, 3.983, 24.308], [1.91, 2.207, 24.318], [3.836, 0.371, 24.272], [1.918, 9.416, 24.276], [3.836, 7.611, 24.253], [5.764, 5.774, 24.294], [-0.025, 3.992, 24.307], [5.761, 2.193, 24.319], [-0.01, 0.379, 24.278], [5.759, 9.438, 24.221], [-0.002, 7.601, 24.225], [1.897, 4.027, 26.106], [3.852, 5.798, 26.051], [1.907, 0.383, 26.067], [3.837, 2.174, 26.084], [1.896, 7.553, 26.056], [3.833, 9.426, 26.042], [5.764, 3.969, 26.165], [-0.024, 5.816, 26.078], [5.76, 0.331, 26.048], [-0.021, 2.18, 26.121], [5.787, 7.652, 26.014], [-0.001, 9.412, 26.01]]}}, {"contact_face": "(100)", "contact_strains_percent": [4.7, -1.3], "area_angstrom2": 83.7, "formula": "Cu78Pd34Si112", "electron_barrier_eV": 0.44, "hole_barrier_eV": 0.68, "interface_energy_J_per_m2": 0.08, "k_mesh": [6, 2, 1], "largest_force_eV_per_angstrom": 0.057, "relaxation_settled": true, "thickest_mixed_layer_angstrom": 0.6, "contact_atoms": 112, "contact_atoms_over_3.6_angstrom_from_the_semiconductors": 71, "structure_from_the_learned_potential": {"lattice_angstrom": [[0.0, 5.44, 0.0], [-15.386, 0.0, 0.0], [-3.215, -0.069, 43.114]], "species": ["Cu", "Cu", "Cu", "Cu", "Cu", "Cu", "Cu", "Cu", "Cu", "Cu", "Cu", "Cu", "Cu", "Cu", "Cu", "Cu", "Cu", "Cu", "Pd", "Pd", "Pd", "Pd", "Pd", "Si", "Si", "Si", "Si", "Si", "Si", "Si", "Si", "Pd", "Pd", "Pd", "Si", "Si", "Si", "Si", "Si", "Si", "Si", "Si", "Si", "Si", "Si", "Si", "Si", "Si", "Si", "Si", "Si", "Si", "Si", "Si", "Si", "Si", "Si", "Si", "Si", "Si", "Si", "Si", "Si", "Si", "Si", "Si", "Si", "Si", "Si", "Si", "Si", "Si", "Si", "Si", "Si", "Si", "Si", "Si", "Si", "Si", "Si", "Si", "Si", "Si", "Si", "Si", "Si", "Si", "Si", "Si", "Si", "Si", "Si", "Si", "Si", "Si", "Si", "Si", "Si", "Si", "Si", "Si", "Si", "Si", "Si", "Si", "Si", "Si", "Si", "Si", "Si", "Si", "Si", "Si", "Si", "Si", "Si", "Si", "Si", "Si", "Si", "Si", "Si", "Si", "Si", "Si", "Si", "Si", "Si", "Si", "Pd", "Pd", "Si", "Si", "Si", "Si", "Si", "Si", "Si", "Si", "Pd", "Pd", "Pd", "Pd", "Pd", "Cu", "Pd", "Cu", "Cu", "Cu", "Cu", "Cu", "Cu", "Cu", "Cu", "Cu", "Cu", "Cu", "Cu", "Cu", "Cu", "Cu", "Cu", "Cu", "Cu", "Cu", "Cu", "Cu", "Cu", "Cu", "Pd", "Pd", "Pd", "Pd", "Pd", "Pd", "Cu", "Cu", "Cu", "Cu", "Cu", "Cu", "Cu", "Cu", "Cu", "Cu", "Cu", "Cu", "Cu", "Cu", "Cu", "Cu", "Cu", "Cu", "Pd", "Pd", "Pd", "Pd", "Pd", "Pd", "Cu", "Cu", "Cu", "Cu", "Cu", "Cu", "Cu", "Cu", "Cu", "Cu", "Cu", "Cu", "Cu", "Cu", "Cu", "Cu", "Cu", "Cu", "Pd", "Pd", "Pd", "Pd", "Pd", "Pd"], "cartesian_positions_angstrom": [[-15.118, 2.164, -17.176], [-7.332, 4.829, -17.156], [-15.112, 4.762, -17.145], [-4.773, 4.749, -17.13], [-12.505, 2.167, -17.138], [-7.343, 2.07, -17.128], [-9.955, 2.141, -17.113], [-9.954, 4.886, -17.116], [-12.494, 4.828, -17.115], [-2.264, 4.788, -17.096], [-4.79, 2.023, -17.08], [-2.272, 2.049, -17.089], [-13.911, 0.788, -15.622], [-0.99, 0.701, -15.437], [-8.635, 0.803, -15.422], [-0.968, 3.397, -15.424], [-6.106, 3.334, -15.366], [-11.184, 3.546, -15.31], [-8.637, 3.594, -15.298], [-5.937, 0.488, -15.182], [-3.536, 3.421, -15.172], [-11.268, 0.85, -15.15], [-13.755, 3.486, -15.14], [-9.796, 2.134, -13.84], [-2.451, 1.738, -13.772], [-4.908, 2.055, -13.716], [-7.582, 5.006, -13.714], [-4.102, 5.212, -13.704], [-12.979, 1.729, -13.62], [-12.272, 4.793, -13.604], [-14.702, 5.124, -13.603], [-7.381, 2.051, -13.277], [-0.057, 2.031, -13.27], [-1.706, 4.801, -13.276], [-1.982, 2.732, -11.604], [-9.626, 2.752, -11.579], [-7.664, 4.091, -11.562], [-3.869, 4.234, -11.55], [-5.701, 2.725, -11.526], [-15.336, 4.065, -11.531], [-11.59, 4.072, -11.48], [-13.43, 2.612, -11.465], [-9.609, 1.36, -9.666], [-1.908, 1.391, -9.638], [-7.668, 0.028, -9.637], [-5.742, 1.373, -9.609], [-0.015, 5.428, -9.6], [-11.534, 5.45, -9.597], [-3.823, 0.052, -9.585], [-13.472, 1.301, -9.553], [-9.602, 2.716, -7.721], [-7.689, 4.097, -7.711], [-1.918, 2.722, -7.693], [-5.764, 2.743, -7.695], [-3.832, 4.089, -7.692], [-13.462, 2.727, -7.681], [-11.524, 4.071, -7.69], [-0.004, 4.079, -7.677], [-13.456, 1.36, -5.766], [-9.608, 1.365, -5.783], [-5.768, 1.368, -5.777], [-1.922, 1.36, -5.771], [-11.531, 0.001, -5.772], [-7.69, 0.003, -5.774], [-3.847, 0.006, -5.768], [0.002, 0.007, -5.763], [-11.539, 4.08, -3.846], [-7.693, 4.08, -3.846], [-3.846, 4.08, -3.846], [0.0, 4.08, -3.846], [-9.616, 2.72, -3.846], [-5.77, 2.72, -3.846], [-1.923, 2.72, -3.846], [-13.462, 2.72, -3.846], [-9.616, 1.36, -1.923], [-5.77, 1.36, -1.923], [-1.923, 1.36, -1.923], [-13.462, 1.36, -1.923], [-7.693, 0.0, -1.923], [-3.846, 0.0, -1.923], [0.0, 0.0, -1.923], [-11.539, 0.0, -1.923], [-7.693, 4.08, 0.0], [-3.846, 4.08, 0.0], [0.0, 4.08, 0.0], [-11.539, 4.08, 0.0], [-5.77, 2.72, 0.0], [-1.923, 2.72, 0.0], [-13.462, 2.72, 0.0], [-9.616, 2.72, 0.0], [-5.77, 1.36, 1.923], [-1.923, 1.36, 1.923], [-13.462, 1.36, 1.923], [-9.616, 1.36, 1.923], [-3.846, 0.0, 1.923], [0.0, 0.0, 1.923], [-11.539, 0.0, 1.923], [-7.693, 0.0, 1.923], [-3.846, 4.08, 3.846], [0.0, 4.08, 3.846], [-11.539, 4.08, 3.846], [-7.693, 4.08, 3.846], [-1.923, 2.72, 3.846], [-13.462, 2.72, 3.846], [-9.616, 2.72, 3.846], [-5.77, 2.72, 3.846], [-1.925, 1.341, 5.759], [-13.469, 1.366, 5.781], [-9.606, 1.355, 5.763], [-5.784, 1.363, 5.777], [0.0, -0.011, 5.782], [-11.543, 0.014, 5.76], [-7.687, -0.01, 5.78], [-3.864, 0.001, 5.763], [-3.871, 4.027, 7.643], [-9.605, 2.763, 7.645], [-11.525, 4.082, 7.668], [-1.951, 2.708, 7.668], [-15.406, 4.049, 7.7], [-13.455, 2.741, 7.701], [-7.685, 4.098, 7.733], [-5.79, 2.692, 7.731], [-3.852, 5.323, 9.568], [-9.625, 1.459, 9.569], [-11.483, 0.005, 9.575], [-1.999, 1.339, 9.572], [-15.401, 5.416, 9.639], [-13.467, 1.367, 9.638], [-7.731, 0.043, 9.654], [-5.743, 1.302, 9.65], [-0.347, 2.042, 11.319], [-13.127, 4.741, 11.323], [-3.828, 4.23, 11.661], [-9.647, 2.547, 11.662], [-10.673, 4.739, 11.759], [-2.799, 2.037, 11.76], [-8.128, 4.543, 11.78], [-5.341, 2.23, 11.779], [-0.182, 4.661, 11.847], [-13.29, 2.113, 11.848], [-9.324, 0.721, 13.199], [-4.15, 0.612, 13.2], [-1.752, 3.598, 13.237], [-11.724, 3.18, 13.24], [-6.738, 3.381, 13.318], [-6.738, 0.662, 13.355], [-14.431, 0.669, 13.417], [-11.889, 0.562, 13.45], [-1.586, 0.777, 13.451], [-14.431, 3.388, 13.507], [-4.251, 3.383, 13.812], [-9.227, 3.388, 13.814], [-13.138, 4.694, 15.222], [-0.341, 2.086, 15.221], [-7.978, 4.843, 15.25], [-5.502, 1.925, 15.249], [-10.613, 4.769, 15.245], [-0.357, 4.754, 15.234], [-2.865, 2.006, 15.246], [-13.121, 2.025, 15.234], [-5.495, 4.832, 15.263], [-7.984, 1.935, 15.264], [-2.892, 4.834, 15.262], [-10.587, 1.938, 15.263], [-1.602, 0.693, 17.049], [-14.431, 3.392, 17.028], [-6.74, 0.662, 17.11], [-4.181, 3.395, 16.994], [-11.877, 0.646, 17.05], [-9.298, 3.374, 16.996], [-1.616, 3.407, 17.026], [-14.431, 0.672, 16.993], [-6.74, 3.382, 17.005], [-4.172, 0.684, 17.062], [-11.859, 3.372, 17.026], [-9.306, 0.647, 17.063], [-2.891, 4.748, 18.825], [-0.322, 2.039, 18.815], [-8.027, 4.714, 18.832], [-5.457, 2.047, 18.829], [-13.156, 4.746, 18.817], [-10.59, 2.024, 18.831], [-0.324, 4.76, 18.817], [-13.153, 2.029, 18.817], [-5.454, 4.727, 18.826], [-2.892, 2.05, 18.829], [-10.59, 4.727, 18.832], [-8.029, 2.035, 18.829], [-1.609, 0.681, 20.608], [-14.432, 3.4, 20.617], [-6.742, 0.654, 20.606], [-4.173, 3.388, 20.626], [-11.869, 0.667, 20.618], [-9.308, 3.374, 20.629], [-1.606, 3.4, 20.621], [-14.428, 0.679, 20.613], [-6.738, 3.376, 20.625], [-4.177, 0.667, 20.608], [-11.873, 3.387, 20.626], [-9.304, 0.653, 20.619], [-2.898, 4.766, 22.404], [-0.329, 2.04, 22.406], [-8.019, 4.724, 22.415], [-5.463, 2.002, 22.404], [-13.149, 4.763, 22.419], [-10.589, 2.021, 22.418], [-0.329, 4.777, 22.406], [-13.153, 2.041, 22.418], [-5.467, 4.74, 22.409], [-2.896, 2.023, 22.41], [-10.586, 4.744, 22.42], [-8.016, 2.007, 22.404], [-1.622, 0.685, 24.214], [-14.431, 3.425, 24.193], [-6.738, 0.631, 24.215], [-4.191, 3.383, 24.154], [-11.868, 0.683, 24.197], [-9.3, 3.36, 24.191], [-1.609, 3.413, 24.178], [-14.442, 0.699, 24.212], [-6.738, 3.339, 24.217], [-4.193, 0.656, 24.219], [-11.868, 3.398, 24.228], [-9.281, 0.655, 24.203]]}, "structure_relaxed_in_r2scan": {"lattice_angstrom": [[0.0, 5.44, 0.0], [-15.386, 0.0, 0.0], [-3.216, -0.07, 43.102]], "species": ["Cu", "Cu", "Cu", "Cu", "Cu", "Cu", "Cu", "Cu", "Cu", "Cu", "Cu", "Cu", "Cu", "Cu", "Cu", "Cu", "Cu", "Cu", "Pd", "Pd", "Pd", "Pd", "Pd", "Si", "Si", "Si", "Si", "Si", "Si", "Si", "Si", "Pd", "Pd", "Pd", "Si", "Si", "Si", "Si", "Si", "Si", "Si", "Si", "Si", "Si", "Si", "Si", "Si", "Si", "Si", "Si", "Si", "Si", "Si", "Si", "Si", "Si", "Si", "Si", "Si", "Si", "Si", "Si", "Si", "Si", "Si", "Si", "Si", "Si", "Si", "Si", "Si", "Si", "Si", "Si", "Si", "Si", "Si", "Si", "Si", "Si", "Si", "Si", "Si", "Si", "Si", "Si", "Si", "Si", "Si", "Si", "Si", "Si", "Si", "Si", "Si", "Si", "Si", "Si", "Si", "Si", "Si", "Si", "Si", "Si", "Si", "Si", "Si", "Si", "Si", "Si", "Si", "Si", "Si", "Si", "Si", "Si", "Si", "Si", "Si", "Si", "Si", "Si", "Si", "Si", "Si", "Si", "Si", "Si", "Si", "Si", "Pd", "Pd", "Si", "Si", "Si", "Si", "Si", "Si", "Si", "Si", "Pd", "Pd", "Pd", "Pd", "Pd", "Cu", "Pd", "Cu", "Cu", "Cu", "Cu", "Cu", "Cu", "Cu", "Cu", "Cu", "Cu", "Cu", "Cu", "Cu", "Cu", "Cu", "Cu", "Cu", "Cu", "Cu", "Cu", "Cu", "Cu", "Cu", "Pd", "Pd", "Pd", "Pd", "Pd", "Pd", "Cu", "Cu", "Cu", "Cu", "Cu", "Cu", "Cu", "Cu", "Cu", "Cu", "Cu", "Cu", "Cu", "Cu", "Cu", "Cu", "Cu", "Cu", "Pd", "Pd", "Pd", "Pd", "Pd", "Pd", "Cu", "Cu", "Cu", "Cu", "Cu", "Cu", "Cu", "Cu", "Cu", "Cu", "Cu", "Cu", "Cu", "Cu", "Cu", "Cu", "Cu", "Cu", "Pd", "Pd", "Pd", "Pd", "Pd", "Pd"], "cartesian_positions_angstrom": [[-15.114, 2.173, -17.175], [-7.327, 4.828, -17.16], [-15.114, 4.749, -17.138], [-4.779, 4.746, -17.131], [-12.503, 2.18, -17.152], [-7.336, 2.075, -17.143], [-9.955, 2.152, -17.12], [-9.953, 4.904, -17.125], [-12.489, 4.828, -17.129], [-2.264, 4.779, -17.1], [-4.786, 2.011, -17.084], [-2.261, 2.053, -17.082], [-13.9, 0.782, -15.66], [-0.985, 0.699, -15.429], [-8.628, 0.82, -15.454], [-0.963, 3.401, -15.414], [-6.099, 3.316, -15.392], [-11.17, 3.573, -15.346], [-8.623, 3.608, -15.299], [-5.962, 0.476, -15.168], [-3.531, 3.431, -15.18], [-11.286, 0.889, -15.143], [-13.737, 3.458, -15.108], [-9.768, 2.126, -13.855], [-2.469, 1.734, -13.793], [-4.899, 2.039, -13.734], [-7.625, 5.037, -13.698], [-4.095, 5.202, -13.714], [-13.057, 1.667, -13.598], [-12.275, 4.803, -13.608], [-14.717, 5.12, -13.645], [-7.375, 2.05, -13.249], [-0.126, 2.011, -13.211], [-1.693, 4.821, -13.232], [-1.992, 2.738, -11.591], [-9.625, 2.744, -11.578], [-7.658, 4.09, -11.552], [-3.877, 4.231, -11.545], [-5.685, 2.715, -11.53], [-15.328, 4.053, -11.526], [-11.584, 4.074, -11.486], [-13.416, 2.606, -11.455], [-9.608, 1.361, -9.664], [-1.914, 1.393, -9.637], [-7.671, 0.021, -9.629], [-5.745, 1.37, -9.612], [-0.018, 5.42, -9.604], [-11.53, 5.448, -9.598], [-3.826, 0.044, -9.583], [-13.473, 1.298, -9.548], [-9.599, 2.711, -7.721], [-7.692, 4.096, -7.706], [-1.916, 2.717, -7.69], [-5.77, 2.74, -7.7], [-3.834, 4.08, -7.694], [-13.462, 2.729, -7.682], [-11.519, 4.067, -7.695], [-0.008, 4.077, -7.677], [-13.457, 1.361, -5.767], [-9.609, 1.363, -5.781], [-5.768, 1.366, -5.778], [-1.924, 1.357, -5.769], [-11.531, -0.002, -5.775], [-7.69, 0.002, -5.772], [-3.846, -0.0, -5.77], [0.002, 0.006, -5.764], [-11.539, 4.08, -3.846], [-7.693, 4.08, -3.846], [-3.846, 4.08, -3.846], [0.0, 4.08, -3.846], [-9.616, 2.72, -3.846], [-5.77, 2.72, -3.846], [-1.923, 2.72, -3.846], [-13.462, 2.72, -3.846], [-9.616, 1.36, -1.923], [-5.77, 1.36, -1.923], [-1.923, 1.36, -1.923], [-13.462, 1.36, -1.923], [-7.693, 0.0, -1.923], [-3.846, 0.0, -1.923], [0.0, 0.0, -1.923], [-11.539, 0.0, -1.923], [-7.693, 4.08, 0.0], [-3.846, 4.08, 0.0], [0.0, 4.08, 0.0], [-11.539, 4.08, 0.0], [-5.77, 2.72, 0.0], [-1.923, 2.72, 0.0], [-13.462, 2.72, 0.0], [-9.616, 2.72, 0.0], [-5.77, 1.36, 1.923], [-1.923, 1.36, 1.923], [-13.462, 1.36, 1.923], [-9.616, 1.36, 1.923], [-3.846, 0.0, 1.923], [0.0, 0.0, 1.923], [-11.539, 0.0, 1.923], [-7.693, 0.0, 1.923], [-3.846, 4.08, 3.846], [0.0, 4.08, 3.846], [-11.539, 4.08, 3.846], [-7.693, 4.08, 3.846], [-1.923, 2.72, 3.846], [-13.462, 2.72, 3.846], [-9.616, 2.72, 3.846], [-5.77, 2.72, 3.846], [-1.92, 1.344, 5.765], [-13.468, 1.367, 5.783], [-9.608, 1.352, 5.76], [-5.782, 1.362, 5.771], [0.002, -0.011, 5.784], [-11.546, 0.012, 5.766], [-7.685, -0.007, 5.773], [-3.858, 0.005, 5.761], [-3.869, 4.027, 7.635], [-9.599, 2.765, 7.637], [-11.523, 4.084, 7.68], [-1.945, 2.708, 7.68], [-15.398, 4.059, 7.712], [-13.455, 2.733, 7.712], [-7.68, 4.1, 7.716], [-5.788, 2.691, 7.716], [-3.871, 5.316, 9.563], [-9.598, 1.472, 9.564], [-11.443, 0.016, 9.576], [-2.027, 1.332, 9.574], [-15.412, 5.43, 9.639], [-13.443, 1.358, 9.638], [-7.721, 0.038, 9.634], [-5.748, 1.31, 9.632], [-0.399, 2.04, 11.299], [-13.073, 4.745, 11.298], [-3.854, 4.246, 11.671], [-9.616, 2.539, 11.674], [-10.643, 4.732, 11.78], [-2.83, 2.049, 11.779], [-8.129, 4.567, 11.774], [-5.338, 2.222, 11.769], [-0.137, 4.594, 11.832], [-13.337, 2.19, 11.832], [-9.318, 0.713, 13.216], [-4.159, 0.63, 13.217], [-1.758, 3.606, 13.233], [-11.719, 3.177, 13.235], [-6.743, 3.377, 13.294], [-6.738, 0.661, 13.365], [-14.431, 0.672, 13.386], [-11.895, 0.552, 13.474], [-1.581, 0.79, 13.473], [-14.431, 3.391, 13.559], [-4.257, 3.401, 13.832], [-9.226, 3.379, 13.836], [-13.138, 4.702, 15.236], [-0.341, 2.082, 15.234], [-7.974, 4.838, 15.26], [-5.505, 1.933, 15.259], [-10.613, 4.769, 15.258], [-0.358, 4.771, 15.236], [-2.866, 2.012, 15.257], [-13.119, 2.012, 15.238], [-5.506, 4.845, 15.276], [-7.976, 1.925, 15.275], [-2.886, 4.85, 15.269], [-10.593, 1.928, 15.273], [-1.604, 0.698, 17.063], [-14.431, 3.393, 17.025], [-6.741, 0.664, 17.126], [-4.178, 3.401, 16.987], [-11.875, 0.644, 17.065], [-9.302, 3.372, 16.99], [-1.614, 3.414, 17.019], [-14.433, 0.673, 16.991], [-6.741, 3.383, 17.004], [-4.172, 0.687, 17.061], [-11.864, 3.368, 17.021], [-9.307, 0.645, 17.062], [-2.89, 4.744, 18.824], [-0.319, 2.042, 18.814], [-8.029, 4.711, 18.834], [-5.455, 2.055, 18.831], [-13.158, 4.746, 18.812], [-10.59, 2.03, 18.827], [-0.324, 4.759, 18.82], [-13.154, 2.029, 18.821], [-5.452, 4.721, 18.825], [-2.894, 2.058, 18.826], [-10.587, 4.724, 18.832], [-8.029, 2.042, 18.829], [-1.61, 0.683, 20.603], [-14.433, 3.402, 20.62], [-6.743, 0.656, 20.595], [-4.171, 3.389, 20.632], [-11.868, 0.668, 20.612], [-9.31, 3.376, 20.632], [-1.607, 3.398, 20.621], [-14.429, 0.677, 20.61], [-6.739, 3.379, 20.628], [-4.176, 0.668, 20.599], [-11.875, 3.39, 20.622], [-9.307, 0.659, 20.614], [-2.898, 4.773, 22.398], [-0.329, 2.038, 22.402], [-8.016, 4.729, 22.409], [-5.461, 1.997, 22.398], [-13.145, 4.767, 22.415], [-10.592, 2.025, 22.413], [-0.332, 4.78, 22.4], [-13.152, 2.043, 22.409], [-5.467, 4.748, 22.406], [-2.896, 2.017, 22.41], [-10.587, 4.746, 22.414], [-8.012, 2.003, 22.398], [-1.624, 0.686, 24.217], [-14.432, 3.432, 24.174], [-6.739, 0.63, 24.207], [-4.193, 3.382, 24.144], [-11.864, 0.689, 24.193], [-9.294, 3.356, 24.178], [-1.614, 3.418, 24.172], [-14.442, 0.707, 24.202], [-6.736, 3.334, 24.212], [-4.193, 0.655, 24.224], [-11.869, 3.404, 24.226], [-9.282, 0.651, 24.195]]}}, {"contact_face": "(110)", "contact_strains_percent": [4.7, 4.7], "area_angstrom2": 62.8, "formula": "Cu46Pd20Si76", "electron_barrier_eV": 0.34, "hole_barrier_eV": 0.78, "interface_energy_J_per_m2": -0.07, "rough_electron_barriers_at_the_semiconductors_upper_and_lower_faces_from_the_field_in_its_middle_eV": [0.63, 0.06], "depth_of_the_deepest_atom_whose_bonding_differs_from_the_bulks_angstrom": 5.8, "k_mesh": [4, 4, 1], "largest_force_eV_per_angstrom": 0.085, "relaxation_settled": true, "thickest_mixed_layer_angstrom": 5.6, "contact_atoms": 66, "contact_atoms_over_3.6_angstrom_from_the_semiconductors": 20, "structure_from_the_learned_potential": {"lattice_angstrom": [[3.846, 5.44, 0.0], [-7.693, 5.44, 0.0], [0.829, -0.845, 36.697]], "species": ["Pd", "Cu", "Pd", "Pd", "Cu", "Cu", "Si", "Cu", "Si", "Si", "Si", "Pd", "Cu", "Cu", "Pd", "Cu", "Cu", "Pd", "Si", "Pd", "Si", "Si", "Si", "Cu", "Si", "Si", "Si", "Cu", "Si", "Si", "Si", "Si", "Si", "Si", "Si", "Si", "Si", "Si", "Si", "Si", "Si", "Si", "Si", "Si", "Si", "Si", "Si", "Si", "Si", "Si", "Si", "Si", "Si", "Si", "Si", "Si", "Si", "Si", "Si", "Si", "Si", "Si", "Si", "Si", "Si", "Si", "Si", "Si", "Si", "Si", "Si", "Si", "Si", "Si", "Si", "Si", "Si", "Si", "Si", "Si", "Si", "Si", "Si", "Si", "Si", "Si", "Si", "Si", "Pd", "Pd", "Cu", "Pd", "Si", "Pd", "Cu", "Cu", "Cu", "Si", "Cu", "Si", "Cu", "Cu", "Cu", "Cu", "Si", "Si", "Pd", "Cu", "Pd", "Pd", "Cu", "Cu", "Cu", "Cu", "Cu", "Cu", "Cu", "Cu", "Cu", "Cu", "Cu", "Pd", "Pd", "Pd", "Cu", "Cu", "Cu", "Cu", "Cu", "Cu", "Cu", "Cu", "Cu", "Pd", "Pd", "Pd", "Cu", "Cu", "Cu", "Cu", "Cu", "Cu"], "cartesian_positions_angstrom": [[-6.107, 7.029, -14.325], [-2.254, 4.266, -14.326], [-0.978, 8.723, -14.232], [0.357, 5.357, -14.241], [-3.653, 8.325, -14.127], [3.086, 5.723, -14.076], [-2.688, 6.327, -13.38], [-0.544, 2.833, -13.36], [1.837, 3.714, -13.293], [0.781, 7.556, -13.195], [-5.99, 4.949, -13.04], [-4.66, 6.816, -11.959], [-3.674, 4.275, -11.96], [-1.801, 7.984, -11.834], [-1.104, 5.213, -11.848], [1.636, 5.809, -11.883], [0.296, 1.102, -11.861], [-4.032, 9.533, -11.775], [-1.706, 2.877, -11.316], [0.917, 3.369, -11.058], [-1.843, 6.61, -9.918], [-3.89, 5.416, -9.863], [-5.833, 6.877, -9.726], [-3.434, 8.224, -9.729], [-3.822, 10.791, -9.696], [0.235, 5.273, -9.787], [-1.839, 1.367, -9.515], [-0.604, 6.35, -7.91], [-1.958, 8.231, -7.776], [-3.892, 4.161, -7.82], [-5.774, 8.112, -7.71], [0.012, 4.023, -7.7], [-3.928, 9.552, -7.685], [-1.976, 2.774, -7.657], [-1.955, 6.815, -5.805], [-5.753, 6.794, -5.766], [-1.914, 1.385, -5.758], [-3.857, 5.421, -5.81], [0.009, 0.021, -5.75], [0.026, 5.452, -5.743], [-3.846, 4.08, -3.846], [-3.846, 9.519, -3.846], [0.0, 4.08, -3.846], [-1.923, 8.159, -3.846], [1.923, 2.72, -3.846], [-1.923, 2.72, -3.846], [-1.923, 6.8, -1.923], [-5.77, 6.8, -1.923], [-1.923, 1.36, -1.923], [-3.846, 5.44, -1.923], [0.0, 0.0, -1.923], [0.0, 5.44, -1.923], [-3.846, 4.08, 0.0], [-3.846, 9.519, 0.0], [0.0, 4.08, 0.0], [-1.923, 8.159, 0.0], [1.923, 2.72, 0.0], [-1.923, 2.72, 0.0], [-1.923, 6.8, 1.923], [-5.77, 6.8, 1.923], [-1.923, 1.36, 1.923], [-3.846, 5.44, 1.923], [0.0, 0.0, 1.923], [0.0, 5.44, 1.923], [-3.846, 4.08, 3.846], [-3.846, 9.519, 3.846], [0.0, 4.08, 3.846], [-1.923, 8.159, 3.846], [1.923, 2.72, 3.846], [-1.923, 2.72, 3.846], [-1.899, 6.797, 5.797], [-5.768, 6.781, 5.718], [-1.958, 1.35, 5.8], [-3.839, 5.467, 5.736], [-0.013, 0.029, 5.726], [-0.009, 5.406, 5.836], [-3.829, 9.48, 7.561], [1.947, 2.685, 7.612], [-2.006, 2.761, 7.699], [-3.859, 4.193, 7.688], [0.006, 3.972, 7.76], [-1.883, 8.184, 7.711], [-3.606, 10.685, 9.522], [-5.74, 6.819, 9.56], [-3.824, 5.51, 9.689], [-2.308, 2.134, 9.952], [-2.166, 7.322, 9.923], [0.09, 4.466, 10.085], [2.246, 5.416, 10.921], [-2.112, 4.506, 11.072], [-3.544, 9.002, 11.149], [-0.256, 6.611, 11.207], [1.802, 2.909, 11.355], [-4.828, 3.866, 11.46], [-0.646, 2.345, 11.588], [-2.654, 7.02, 12.281], [-5.15, 6.273, 12.315], [-7.518, 5.584, 12.548], [0.347, 4.386, 12.57], [-2.936, 2.872, 12.617], [-4.532, 8.502, 13.444], [1.735, 6.368, 13.536], [0.803, 2.16, 13.586], [-3.487, 4.933, 13.608], [-2.095, 9.329, 13.694], [-1.012, 5.845, 13.716], [-1.374, 3.478, 14.486], [-0.059, 7.975, 14.791], [-3.896, 10.704, 14.856], [-2.636, 7.193, 14.852], [-5.191, 6.245, 14.83], [1.218, 4.326, 14.865], [-4.595, 8.475, 16.083], [1.894, 6.674, 16.068], [-3.214, 4.855, 16.11], [-1.905, 9.413, 16.108], [0.554, 2.13, 16.066], [-0.672, 5.745, 16.082], [-3.879, 10.746, 17.42], [-1.318, 3.5, 17.221], [-2.604, 7.133, 17.407], [1.24, 4.419, 17.368], [-0.016, 8.026, 17.361], [-5.158, 6.221, 17.343], [0.595, 2.138, 18.549], [-0.699, 5.779, 18.606], [-1.96, 9.374, 18.623], [-4.512, 8.5, 18.592], [1.912, 6.669, 18.608], [-3.262, 4.859, 18.644], [1.235, 4.475, 19.884], [-0.025, 8.005, 19.902], [-5.156, 6.205, 19.853], [-1.329, 3.503, 19.797], [-2.622, 7.126, 19.963], [-3.841, 10.75, 19.978], [1.974, 6.688, 21.138], [-3.246, 4.845, 21.24], [-4.62, 8.488, 21.048], [0.624, 2.215, 20.984], [-0.792, 5.701, 21.142], [-1.904, 9.37, 21.124]]}, "structure_relaxed_in_r2scan": {"lattice_angstrom": [[3.846, 5.44, 0.0], [-7.693, 5.44, 0.0], [0.831, -0.823, 36.679]], "species": ["Pd", "Cu", "Pd", "Pd", "Cu", "Cu", "Si", "Cu", "Si", "Si", "Si", "Pd", "Cu", "Cu", "Pd", "Cu", "Cu", "Pd", "Si", "Pd", "Si", "Si", "Si", "Cu", "Si", "Si", "Si", "Cu", "Si", "Si", "Si", "Si", "Si", "Si", "Si", "Si", "Si", "Si", "Si", "Si", "Si", "Si", "Si", "Si", "Si", "Si", "Si", "Si", "Si", "Si", "Si", "Si", "Si", "Si", "Si", "Si", "Si", "Si", "Si", "Si", "Si", "Si", "Si", "Si", "Si", "Si", "Si", "Si", "Si", "Si", "Si", "Si", "Si", "Si", "Si", "Si", "Si", "Si", "Si", "Si", "Si", "Si", "Si", "Si", "Si", "Si", "Si", "Si", "Pd", "Pd", "Cu", "Pd", "Si", "Pd", "Cu", "Cu", "Cu", "Si", "Cu", "Si", "Cu", "Cu", "Cu", "Cu", "Si", "Si", "Pd", "Cu", "Pd", "Pd", "Cu", "Cu", "Cu", "Cu", "Cu", "Cu", "Cu", "Cu", "Cu", "Cu", "Cu", "Pd", "Pd", "Pd", "Cu", "Cu", "Cu", "Cu", "Cu", "Cu", "Cu", "Cu", "Cu", "Pd", "Pd", "Pd", "Cu", "Cu", "Cu", "Cu", "Cu", "Cu"], "cartesian_positions_angstrom": [[-6.126, 7.011, -14.306], [-2.271, 4.262, -14.344], [-0.983, 8.651, -14.238], [0.321, 5.385, -14.218], [-3.688, 8.347, -14.106], [3.094, 5.686, -14.072], [-2.62, 6.37, -13.455], [-0.544, 2.849, -13.353], [1.818, 3.722, -13.316], [0.853, 7.576, -13.233], [-5.975, 4.908, -13.06], [-4.595, 6.768, -11.944], [-3.705, 4.225, -11.95], [-1.843, 7.989, -11.83], [-1.15, 5.222, -11.815], [1.62, 5.829, -11.876], [0.356, 1.095, -11.89], [-4.054, 9.553, -11.775], [-1.704, 2.86, -11.315], [0.911, 3.368, -11.081], [-1.875, 6.629, -9.887], [-3.896, 5.405, -9.866], [-5.83, 6.874, -9.731], [-3.387, 8.338, -9.701], [-3.827, 10.821, -9.693], [0.201, 5.248, -9.773], [-1.87, 1.34, -9.514], [-0.63, 6.335, -7.888], [-1.952, 8.235, -7.761], [-3.88, 4.148, -7.829], [-5.768, 8.104, -7.708], [0.02, 4.012, -7.699], [-3.929, 9.557, -7.666], [-1.961, 2.76, -7.657], [-1.947, 6.814, -5.795], [-5.747, 6.796, -5.767], [-1.915, 1.381, -5.755], [-3.848, 5.416, -5.82], [0.013, 0.024, -5.748], [0.026, 5.434, -5.746], [-3.846, 4.08, -3.846], [-3.846, 9.519, -3.846], [0.0, 4.08, -3.846], [-1.923, 8.159, -3.846], [1.923, 2.72, -3.846], [-1.923, 2.72, -3.846], [-1.923, 6.8, -1.923], [-5.77, 6.8, -1.923], [-1.923, 1.36, -1.923], [-3.846, 5.44, -1.923], [0.0, 0.0, -1.923], [0.0, 5.44, -1.923], [-3.846, 4.08, 0.0], [-3.846, 9.519, 0.0], [0.0, 4.08, 0.0], [-1.923, 8.159, 0.0], [1.923, 2.72, 0.0], [-1.923, 2.72, 0.0], [-1.923, 6.8, 1.923], [-5.77, 6.8, 1.923], [-1.923, 1.36, 1.923], [-3.846, 5.44, 1.923], [0.0, 0.0, 1.923], [0.0, 5.44, 1.923], [-3.846, 4.08, 3.846], [-3.846, 9.519, 3.846], [0.0, 4.08, 3.846], [-1.923, 8.159, 3.846], [1.923, 2.72, 3.846], [-1.923, 2.72, 3.846], [-1.906, 6.794, 5.796], [-5.768, 6.783, 5.714], [-1.956, 1.35, 5.791], [-3.846, 5.462, 5.732], [-0.011, 0.026, 5.725], [-0.01, 5.409, 5.826], [-3.828, 9.484, 7.561], [1.942, 2.695, 7.597], [-2.008, 2.754, 7.692], [-3.881, 4.172, 7.669], [-0.005, 3.985, 7.749], [-1.896, 8.154, 7.728], [-3.587, 10.689, 9.516], [-5.722, 6.84, 9.532], [-3.853, 5.459, 9.676], [-2.274, 2.092, 9.94], [-2.165, 7.326, 9.977], [0.117, 4.479, 10.085], [2.269, 5.397, 10.946], [-2.102, 4.537, 11.024], [-3.498, 9.019, 11.174], [-0.214, 6.614, 11.249], [1.81, 2.9, 11.358], [-4.784, 3.884, 11.46], [-0.634, 2.367, 11.573], [-2.628, 7.031, 12.321], [-5.134, 6.268, 12.37], [-7.497, 5.6, 12.578], [0.361, 4.392, 12.586], [-2.87, 2.913, 12.612], [-4.53, 8.476, 13.454], [1.763, 6.39, 13.534], [0.777, 2.179, 13.609], [-3.471, 4.94, 13.632], [-2.119, 9.34, 13.693], [-1.03, 5.831, 13.735], [-1.38, 3.497, 14.522], [-0.051, 7.992, 14.773], [-3.916, 10.694, 14.88], [-2.631, 7.207, 14.881], [-5.2, 6.234, 14.858], [1.212, 4.34, 14.88], [-4.602, 8.463, 16.1], [1.89, 6.676, 16.07], [-3.221, 4.863, 16.129], [-1.905, 9.422, 16.13], [0.548, 2.126, 16.077], [-0.666, 5.75, 16.092], [-3.885, 10.742, 17.422], [-1.326, 3.494, 17.202], [-2.608, 7.137, 17.417], [1.234, 4.404, 17.371], [-0.026, 8.024, 17.35], [-5.164, 6.23, 17.36], [0.594, 2.131, 18.55], [-0.704, 5.779, 18.587], [-1.955, 9.381, 18.628], [-4.51, 8.508, 18.592], [1.904, 6.657, 18.583], [-3.26, 4.869, 18.632], [1.228, 4.492, 19.884], [-0.036, 7.993, 19.877], [-5.158, 6.208, 19.862], [-1.34, 3.492, 19.752], [-2.636, 7.133, 19.956], [-3.836, 10.746, 19.967], [1.98, 6.698, 21.084], [-3.268, 4.832, 21.196], [-4.643, 8.498, 21.023], [0.613, 2.232, 20.967], [-0.782, 5.686, 21.054], [-1.885, 9.371, 21.098]]}}], "notes_on_the_results": {"notes": ["the chemical potentials given are in the middle of the range that the two crystals allow; the search could add or remove atoms at those, as if from a reservoir, and the interface energy includes what that gained; had the two crystals been their only source, with pure elements left over, the same cells would give about 0.1 J/m², or less if those elements reacted in turn", "at electron barriers under 0.11 eV the Fermi level is inside r²SCAN's own conduction band, whose electrons may hold the barrier up", "in 3 of its 4 cells the two crystals have mixed, so the interface isn't abrupt: the barrier there is that of the mixed layer found, and not of the contact's own crystal and face, and the interface energy includes the heat of that reaction, as far as this thin cell and short search let it go"]}, "run_times": ["structure search with the learned potential PET-MAD, 5 runs (97 to 224 atoms): 706 to 1,354 s each on 16 vCPUs (AMD EPYC).", "r²SCAN relaxation in our DFT code, 3 runs (97 to 222 atoms): 54 to 688 s each on 16 vCPUs (AMD EPYC, Intel Xeon).", "r²SCAN single point in our DFT code (97 atoms): 175 s on 16 vCPUs (AMD EPYC).", "r²SCAN single point in our DFT code, 2 runs (222 to 224 atoms): 344 to 353 s each on 60 vCPUs (AMD EPYC).", "r²SCAN relaxation in our DFT code (224 atoms): 301 s on 60 vCPUs (AMD EPYC).", "r²SCAN single point in our DFT code (142 atoms): 212 s on 16 vCPUs (AMD EPYC)."]}